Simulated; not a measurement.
{"fragment": "Mo(HCl)(NH2)Cl4", "formula": "MoH3NCl5", "face": "β-Mo₂N(001)", "about": "Part of a network of reactions for the thermal atomic layer deposition of Mo2N on itself. The slab was cut from the crystal at rev-vdW-DF2's lattice (a = 4.244, c = 7.987 Å), and is 10.3 Å thick, with its lowest 67% of atoms held and Mo and N outermost. In rev-vdW-DF2 it had the lowest surface energy of 12 endings with the film's own formula, of 8 low-index faces that aren't polar, each in its smallest cell. In rev-vdW-DF2's tests of this slab with Cl, CO and an adatom, a finer k-mesh than the energies' moved an energy of adsorption by up to 0.03 eV (1.3%), a wider cell (where the site was the same) by 0.01 eV (0.4%), and more held layers by 0.01 eV (0.6%), where the percentages are of those energies' mean size. In rev-vdW-DF2 3.5% of the bulk crystal's phonon modes are imaginary, down to 125i cm⁻¹, so it may distort, though this slab didn't. By that functional's static energies this ending would take up more N wherever the film is stable, so a lone fragment here binds to a face that would probably be partly covered. Vibrations are taken on a rigid slab, so by the reduced mass the stretch of a bond to one of its N, other than H's, can be a quarter or more too low. The film is taken to be this form of the crystal, though it may grow in another, or be amorphous.", "method": "Plane-wave PAW DFT. rev-vdW-DF2 made the structures and vibrations, from starts that learned potentials proposed, and r²SCAN+rVV10, optB88-vdW and RPBE are single points on those structures. optB88-vdW is close kin to rev-vdW-DF2, so their agreement shows little, and RPBE has no dispersion, so it binds large fragments too weakly. A star marks what is adsorbed. Each fragment is alone in its cell on a clean face, where a film that grows is crowded and rough. Energies are electronic, with no zero-point energy unless they say so. The slab is Mo72N36, with its lowest 72 atoms held, in a cell of 1.08 nm² by 30 Å, with a dipole correction. Its k-mesh is 2×2 shifted for structures and 3×3 shifted for energies, which are extrapolated from a Gaussian smearing of 0.2 eV. Each energy had a search for lower electronic states. rev-vdW-DF2's also tested for a magnet, and the other methods have spin only where it found one. Free molecules and solids were relaxed in rev-vdW-DF2 too, in cells and meshes of their own, and each method has one cutoff for them and the slab. Atoms count as bonded within 1.22 times the sum of their covalent radii plus 0.1 Å, and hollows of different stacking aren't told apart. Wavenumbers are with the slab held still, so by the reduced mass the stretch of a bond to one of its atoms is too low, by up to about half where that atom is much the lighter.", "search": "The learned potential PET-MAD relaxed 112 starts, which were made by docking it at random sites. It then tried 96 changes to the lowest. Another learned potential relaxed 144 more starts. DFT relaxed 5 of the proposed structures. Its state came from none of those searches' starts, but from a second search or a saddle's descent.", "known_errors": ["Against 9 binding energies of H, O and small molecules on Ru, Rh and Ir, derived from measurements, the mean absolute error was 0.33 eV (29% of the mean size) in rev-vdW-DF2, 0.49 (43%) in r²SCAN+rVV10, 0.33 (29%) in optB88-vdW and 0.29 (25%) in RPBE. In rev-vdW-DF2, all of them were too strong. RPBE's error is mostly that of NH₃ and two alkanes, which it binds too weakly or not at all. In rev-vdW-DF2, 7 differences between them of over 0.2 eV (0.61 on average) were 25% off, and 100% had the right sign. So rev-vdW-DF2 missed our pass mark (0.2 eV and 25%, with differences under 50% off and 85% right in sign). Trends between faces are barely tested. No measured case had a halogen, a precursor or a large ligand, or was on Mo or a compound.", "In all 26 whole reactions that were checked against tabulated enthalpies (of metal halides, carbonyls and RuO₄), all four methods put the way from the gaseous precursor to the film too far uphill, by a mean 1.6 to 1.9 eV a molecule (47% to 57% of the mean size). Their spread doesn't show this error, and how it's shared among the steps is unknown.", "A random 75 early fragments were searched again, about three times as hard and from another seed. In rev-vdW-DF2 that found a state over 0.1 eV lower (3% of a mean formation energy) in 6 of them, by at most 0.8 eV. The larger ones among them had had about 50 to 65 starts on PET-MAD, where later ones have 112."], "first_starts_that_became_something_else_on_PET-MAD": {"Mo(NH2)Cl3* + HCl* + Cl*": 22, "Mo(NH2)Cl3* + 2 Cl* + H*": 21, "Mo(NH2)Cl4* + Cl* + H*": 10, "Mo(NH2)Cl2* + 3 Cl* + H*": 8, "others": 44}, "formation_energy_eV": {"reaction": "Mo(solid) + 5 HCl(g) + NH3(g) → Mo(HCl)(NH2)Cl4* + 2.5 H2(g)", "rev-vdW-DF2": -5.24, "r²SCAN+rVV10": -6.59, "optB88-vdW": -5.76, "RPBE": -3.04, "range": "3.55 eV, 69% of their mean size (1.35 eV without RPBE)", "signs": "agree"}, "in_rev-vdW-DF2": {"bonded": "Cl to 1 Mo (×3); N to 1 Mo", "bonds_to_the_slab_Å": {"Cl4–Mo(s)": [2.56], "Cl5–Mo(s)": [2.45], "Cl6–Mo(s)": [2.56], "N8–Mo(s)": [2.16]}, "own_bonds_Å": {"Mo1–Cl2": 2.71, "Cl2–H3": 1.35, "Mo1–Cl4": 2.45, "Mo1–Cl5": 2.5, "Mo1–Cl6": 2.45, "Mo1–Cl7": 2.42, "Mo1–N8": 2.12}, "bader_charge_e": -1.16, "bader_charges_e": {"Mo1": 1.57, "Cl2": -0.35, "Cl4": -0.59, "Cl5": -0.58, "Cl6": -0.59, "Cl7": -0.56, "N8": -1.12}, "work_function_eV": {"clean": 4.15, "with_it": 4.73}, "d_band_centre_of_the_bonded_atoms_when_clean_eV": -0.3, "moment_of_the_cell_μB": 2.87, "largest_move_of_a_slab_atom_Å": 0.17, "wavenumbers_cm-1": "28 42 51 54 82 86 97 123 142 150 176 185 194 207 208 257 269 278 301 399 471 501 521 547 867 918 1474 2145 3291 3361", "poses_and_their_eV_above_it_on_the_structures_mesh": [["Cl to 1 Mo (×3); N to 1 Mo", 0.0], ["Mo to 2 Mo; Cl to 2 Mo (×3)", 0.53], ["Mo to 1 Mo; Cl to 2 Mo (×2); Cl to 1 Mo", 0.61]], "structure_Å": "Mo1 0.00 0.00 2.96; Cl2 1.08 -1.07 5.21; H3 0.16 -0.16 5.61; Cl4 -1.65 -1.70 2.34; Cl5 1.67 -1.65 2.10; Cl6 1.69 1.67 2.34; Cl7 -1.13 1.12 4.78; N8 -1.27 1.25 1.82; H9 -2.22 1.05 2.15; H10 -1.08 2.21 2.15; Mo(s) -1.42 -1.71 -0.21; Mo(s) 1.66 -1.66 -0.35; Mo(s) 1.70 1.42 -0.21; Mo(s) -1.33 1.32 -0.34"}, "doubts": ["Some of these results are doubtful; see the notes after them."], "notes_on_the_results": {"doubts": ["It has a moment in r²SCAN+rVV10 that differs from rev-vdW-DF2's by over 2 μB, so that energy may include the slab's own magnetism.", "In DFT 2 of its 5 starts didn't stay whole, and the lowest of those became Mo(NH2)Cl4* + HCl*, so this minimum may be a high and short-lived one, whose energy is no guide to how strongly the face binds it."]}, "run_times": ["a search for a fragment's poses with the learned potential PET-MAD (118 atoms): 1,571 s on 16 vCPUs (AMD EPYC).", "relaxations with a learned potential, and not DFT (118 atoms): 23 s on one shared H100.", "rev-vdW-DF2 relaxation of a slab, 6 runs (108 to 118 atoms): 56 to 3,195 s each on 16 vCPUs (AMD EPYC, Intel Xeon).", "rev-vdW-DF2 single point on a slab, with a search for lower electronic states, 2 runs (108 atoms): 44 to 733 s each on 16 vCPUs (AMD EPYC, Intel Xeon).", "r²SCAN+rVV10 single point on a slab, with a search for lower electronic states (108 atoms): 206 s on 16 vCPUs (AMD EPYC).", "optB88-vdW single point on a slab, with a search for lower electronic states (108 atoms): 107 s on 16 vCPUs (Intel Xeon).", "RPBE single point on a slab, with a search for lower electronic states (108 atoms): 61 s on 16 vCPUs (AMD EPYC).", "rev-vdW-DF2 single point on a slab, with a search for lower electronic states (118 atoms): 201 s on 32 vCPUs (AMD EPYC).", "rev-vdW-DF2 force constants of an adsorbate by finite differences in the DFT code, 2 runs (118 atoms): 1,336 to 1,481 s each on 16 vCPUs (AMD EPYC, Intel Xeon).", "r²SCAN+rVV10 single point on a slab, with a search for lower electronic states (118 atoms): 473 s on 32 vCPUs (AMD EPYC).", "optB88-vdW single point on a slab, with a search for lower electronic states (118 atoms): 202 s on 32 vCPUs (AMD EPYC).", "RPBE single point on a slab, with a search for lower electronic states (118 atoms): 163 s on 32 vCPUs (AMD EPYC)."]}